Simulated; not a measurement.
{"formula": "CsMnAs", "space_group": "P4/nmm", "property": "orbital make-up of the electronic states", "method": {"name": "r²SCAN+rVV10, with Löwdin's projections of the states", "program": "our DFT code", "known_error": "In our tests on 61 crystals, our DFT code and VASP agreed within 0.05 eV on a centre and 1 point on a share nine times in ten, but another choice of orbitals often changes a share by 10 to 60% of itself, and typically moves a centre by 0.1 eV, or by 0.3 for an early metal's d and 0.7 for a metal's p."}, "notes": ["Our DFT code projects the states on free atoms' orbitals, made orthogonal by Löwdin's method, and our own script averages over energy, so counts and shares are approximate.", "A shell's centre is the mean energy of the middle 80% of its filled states, over all its element's atoms, and its marks are the means around their 10% and 90% points. Its count includes its share of the bonds, so a formally empty shell has one too.", "Energies are from the valence-band top, and states are counted down to −12 eV, or −17 for Cs 5p, As 4s and As 4p. A shell may have gaps between its marks, so its centre is a mean and needn't be a level. Weight in a distant band can pull a mark far out, and the centre too.", "The shares of the highest filled and the lowest empty state are means over any states that are degenerate with them. Those within 0.3 eV can differ, since a flatter band nearby can outweigh that state.", "The empty d shell of Cs isn't projected on, so the other atoms' shares take in part of that weight.", "These states are calculated without spin–orbit coupling, which would split Cs 5p.", "The remaining notes are on the crystal's structure and ground state.", "Without a U, the gap in r²SCAN+rVV10 of a compound with moments on an open d shell can be several times too narrow.", "r²SCAN+rVV10 can choose the wrong magnetic order, or give one to a crystal that really has none."], "caution": "Some of these results are doubtful; see the notes after them.", "values": {"filled_shells": {"Cs 5p": {"electrons_per_atom": 5.9, "centre_eV": -9.91, "lower_mark_eV": -10.8, "upper_mark_eV": -9.4}, "Mn 3d": {"electrons_per_atom": 5.5, "centre_eV": -2.9, "lower_mark_eV": -3.8, "upper_mark_eV": -1.0}, "As 4s": {"electrons_per_atom": 1.7, "centre_eV": -10.33, "lower_mark_eV": -11.3, "upper_mark_eV": -7.3}, "As 4p": {"electrons_per_atom": 4.6, "centre_eV": -2.14, "lower_mark_eV": -4.0, "upper_mark_eV": -0.5}}, "shares_within_0.3_eV_of_the_valence_band_top_percent": {"As 4p": 58, "Mn 3d": 32, "the rest": 10}, "shares_within_0.3_eV_of_the_conduction_band_bottom_percent": {"Mn 3d": 27, "As 4p": 2, "the rest": 72}, "shares_of_the_highest_filled_state_percent": {"As 4p": 56, "Mn 3d": 39, "the rest": 5}, "shares_of_the_lowest_empty_state_percent": {"Mn 3d": 19, "As 4p": 1, "the rest": 79}}, "structure": {"origin_choice": 2, "cell": {"a": 4.388, "c": 8.78}, "sites": [["Cs", "2c", 0.25, 0.25, 0.3536], ["Mn", "2a", 0.75, 0.25, 0], ["As", "2c", 0.25, 0.25, 0.8412]], "relaxed_in": "r²SCAN+rVV10", "starting_structure": "a calculated one from the Materials Project"}, "ground_state": {"method": "r²SCAN+rVV10", "program": "our DFT code", "energy_above_hull_meV_per_atom": 0, "magnetic_order": "antiferromagnetic"}, "notes_on_the_results": {"notes": ["The highest energy at which Cs 5p holds most of the states is −9.16 eV, and the next band begins 4.70 eV above that.", "The rest of the states lies in shells that aren't named, such as most elements' outer s, or in no orbital, as between the atoms. At the conduction-band bottom it is so large that the named shells are a poor description. Most metals' empty p shells aren't projected on, so their neighbours' counts and shares take in part of that weight."]}, "run_times": {"this_property": ["Our DFT code, r²SCAN+rVV10 single point with density of states (12 atoms, 108 k-points, 676-point k-mesh for the density of states, spin-polarised): 35 s on 16 vCPUs (AMD EPYC)."]}}